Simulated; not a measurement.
{"material": "amorphous Si₄₅As₆Se₄₉", "nominal_atomic_percent": {"As": 6.0, "Se": 49.0, "Si": 45.0}, "how_its_cells_were_made": "A learned potential (a NEP) cooled 6 melts of about 100 atoms (starting temperature 1200 K) at 0.7 K/ps, under 0.3 GPa, and another, PET-MAD, annealed them. VASP, in r²SCAN+rVV10 without spin, then relaxed each glass's atoms and volume at 0 K. The melts were cooled under a load, which was chosen to bring six trial glasses near their measured densities. So fast a quench leaves more disorder than a real glass has, and the composition may really crystallise or unmix.", "cell": "Number 5 of 6. One cell's values scatter about the glass's.", "atoms_in_the_cell": {"As": 6, "Se": 49, "Si": 45}, "structure": {"method": "A learned potential's quench, last relaxed in r²SCAN+rVV10 by our DFT code.", "cubic_cell_side_angstrom": 14.179, "positions_angstrom": {"As": [[1.6, 4.62, 1.78], [2.23, 0.04, 6.74], [9.2, 2.81, 3.05], [13.73, 2.96, 7.58], [5.37, 0.19, 0.62], [4.47, 1.34, 2.63]], "Se": [[13.51, 8.69, 10.08], [12.86, 8.63, 1.81], [5.91, 3.28, 5.74], [1.81, 6.75, 5.36], [6.88, 7.46, 0.33], [7.24, 4.74, 11.76], [7.98, 12.5, 6.82], [2.19, 12.67, 13.81], [3.3, 2.74, 13.31], [13.27, 11.13, 12.5], [12.31, 2.37, 0.43], [2.2, 10.6, 6.61], [2.4, 2.86, 4.85], [4.51, 12.72, 8.81], [10.06, 14.1, 12.52], [8.25, 4.07, 8.63], [13.32, 6.01, 13.35], [12.9, 3.86, 3.93], [9.39, 9.77, 4.41], [6.34, 1.31, 10.46], [7.31, 10.69, 1.68], [7.51, 6.55, 6.02], [4.97, 5.89, 8.39], [12.23, 0.37, 3.9], [4.62, 5.71, 3.62], [4.49, 9.32, 3.97], [1.39, 10.32, 2.82], [10.3, 2.64, 6.28], [9.7, 0.86, 9.33], [6.8, 7.94, 11.09], [0.86, 1.15, 1.59], [5.73, 11.79, 12.28], [10.26, 6.39, 2.14], [12.83, 12.4, 1.2], [4.14, 10.06, 0.88], [2.68, 9.6, 11.56], [6.12, 9.55, 7.7], [12.9, 11.06, 4.83], [14.09, 2.6, 11.49], [8.38, 11.13, 10.17], [2.96, 2.79, 8.9], [0.72, 5.62, 9.93], [13.13, 0.66, 7.97], [11.17, 4.9, 10.81], [0.79, 12.36, 9.76], [1.51, 13.63, 4.57], [11.65, 11.79, 8.43], [9.97, 8.29, 8.77], [6.34, 3.87, 1.19]], "Si": [[2.47, 5.02, 4.01], [11.86, 9.65, 11.44], [10.27, 12.72, 6.82], [10.69, 11.61, 4.83], [0.84, 3.38, 9.57], [9.52, 10.13, 2.15], [5.08, 12.77, 4.94], [3.47, 13.45, 3.34], [8.84, 1.54, 13.63], [5.47, 2.34, 13.84], [10.68, 8.41, 1.1], [7.52, 10.89, 13.52], [8.45, 0.51, 3.2], [2.7, 2.48, 1.36], [8.98, 12.68, 13.99], [4.53, 10.62, 5.9], [13.38, 4.8, 11.44], [4.04, 7.4, 5.06], [6.48, 1.31, 6.73], [9.74, 5.15, 0.3], [7.16, 13.94, 5.1], [10.56, 12.1, 1.44], [13.35, 10.71, 2.61], [2.77, 11.75, 1.68], [7.48, 5.32, 13.97], [4.62, 14.01, 6.88], [0.6, 10.4, 10.96], [10.13, 2.94, 0.84], [5.59, 7.48, 6.87], [7.72, 0.12, 0.99], [6.65, 4.82, 7.23], [11.2, 2.34, 4.19], [7.74, 1.84, 8.71], [10.35, 13.37, 3.34], [7.14, 2.5, 12.24], [8.04, 8.65, 12.86], [10.43, 8.31, 12.89], [3.67, 11.05, 13.08], [10.91, 0.75, 7.37], [1.77, 2.38, 6.98], [2.38, 12.19, 8.17], [7.83, 9.0, 9.35], [10.45, 10.33, 9.69], [11.07, 6.05, 12.78], [13.87, 3.09, 2.01]]}}, "density": {"method": "The volume that VASP's r²SCAN+rVV10 gave after the learned potential's quench.", "known_error": "It was about 4% under the measured density in 32 chalcogenide glasses and films.", "g_per_cm3": 3.25}, "thermal_conductivity": {"method": "Calculated by the harmonic theory of Allen and Feldman, in r²SCAN+rVV10 without spin, by our plane-wave PAW DFT code. That relaxed the cell's atoms again at its volume, to 0.003 eV/Å, and found its force constants by perturbation theory, at 300 eV and Γ. They were interpolated to 4×4×4 wavevectors, with the long-ranged forces of the Born charges. A mode's diffusivity sums its couplings to the others by the heat flux, and we gave that sum's delta function a Gaussian's standard deviation of 0.6 meV, which is four spacings of the lower half of the modes. The modes have Bose–Einstein statistics, and the structure is frozen at every temperature. Anharmonicity, the long free paths of sound waves, any electrons' heat and a film's interfaces are left out.", "known_error": "It usually reads low, and it failed its check on changes. For about 35 chalcogenide glasses and films at room temperature, it gave a median of about 0.75 of the measured value, and 0.6 to 1.15 for eight in ten. Most bulk selenides read about 0.7, as did Ge₂Sb₂Te₅, the best-measured film, while one laboratory's films and two Te-rich glasses mostly read high. It followed the changes among bulk Ge–Ga–Se glasses, but among like tellurides it did worse than assuming none. Other temperatures are unchecked, and many such glasses soften or crystallise below 600 K.", "at_300_k_w_per_m_k": 0.207, "along_x_y_and_z_at_300_k_w_per_m_k": [0.232, 0.202, 0.189], "by_temperature_w_per_m_k": {"100 K": 0.161, "150 K": 0.182, "200 K": 0.195, "250 K": 0.203, "300 K": 0.207, "400 K": 0.213, "500 K": 0.216, "600 K": 0.217}}, "dielectric_response": {"method": "Perturbation theory in r²SCAN+rVV10 by our DFT code, on one shifted k-point, with the ions' part from the harmonic modes at Γ. One soft mode can dominate that part in a cell.", "known_error": "These weren't checked against measurements, and defect levels in a quenched cell's gap can inflate them. In 99 chalcogenide cells the electronic constant was a median 6% above that of a method in VASP, and the static one 9%.", "electronic_dielectric_constant": 6.48, "static_dielectric_constant": 9.29, "mean_born_charges_e": {"As": -0.47, "Se": -1.28, "Si": 1.46}}, "run_times": ["r²SCAN+rVV10 relaxation, perturbation theory with a field and Allen–Feldman sums in our DFT code (100 atoms): 721 s on 16 vCPUs (AMD EPYC)."]}